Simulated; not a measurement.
{"formula": "C4H6Cl4N2Zr", "space_group": "P2_1/c", "property": "Bader charges", "method": {"name": "r²SCAN+rVV10, with Bader's analysis of the density", "program": "our DFT code", "known_error": "In our tests on over 100 crystals, our DFT code's and VASP's mean charges of an element differed by 0.01 e in the median, and by about 0.3 e at most, in perchlorates, where our DFT code's match a calculation with all the electrons."}, "notes": ["Sites are numbered by element in the order of the structure's list, and are given only where an element's atoms differ by 0.05 e or more.", "A Bader charge is not an oxidation state: in a salt it's usually smaller, and in an alloy it also counts how the atoms share the space.", "Our own script averages the atoms' charges, and gives any maximum of the density on a bond between two like atoms of a non-metal or metalloid to those atoms.", "The remaining notes are on the crystal's structure and ground state.", "In a crystal of molecules, the gap in r²SCAN+rVV10 was typically 35 to 45% narrower than by G₀W₀ in our tests."], "values": {"mean_charges_e": {"Zr": 2.51, "C": 0.54, "N": -1.45, "H": 0.13, "Cl": -0.64}, "charges_of_unlike_sites_e": {"C1": 0.07, "C2": 0.07, "C3": 1.01, "C4": 1.01}, "mean_basin_volumes_Å3": {"Zr": 11.4, "C": 9.8, "N": 19.2, "H": 5.8, "Cl": 32.9}}, "structure": {"cell": {"a": 5.922, "b": 13.618, "c": 12.838, "beta": 95.96}, "sites": [["Zr", "4e", 0.0701, 0.1328, 0.2476], ["C", "4e", 0.3507, 0.6429, 0.5855], ["C", "4e", 0.377, 0.1023, 0.593], ["C", "4e", 0.4608, 0.5326, 0.8616], ["C", "4e", 0.477, 0.2085, 0.8687], ["N", "4e", 0.33, 0.0239, 0.3264], ["N", "4e", 0.3385, 0.2394, 0.3308], ["H", "4e", 0.2104, 0.6411, 0.6343], ["H", "4e", 0.2148, 0.0656, 0.5723], ["H", "4e", 0.3545, 0.1612, 0.6485], ["H", "4e", 0.422, 0.5694, 0.5801], ["H", "4e", 0.2886, 0.6689, 0.5073], ["H", "4e", 0.4377, 0.134, 0.5229], ["Cl", "4e", 0.0917, 0.6323, 0.085], ["Cl", "4e", 0.1448, 0.7287, 0.8211], ["Cl", "4e", 0.1517, 0.4969, 0.3217], ["Cl", "4e", 0.3102, 0.1335, 0.1065]], "relaxed_in": "r²SCAN+rVV10", "starting_structure": "a measured one from the Crystallography Open Database"}, "ground_state": {"method": "r²SCAN+rVV10", "program": "our DFT code", "energy_above_hull_meV_per_atom": 209, "magnetic_order": "none"}, "notes_on_the_results": {"notes": ["The remaining notes are on the crystal's structure and ground state.", "Its volume ends 8% smaller than in the measured structure from which it began. The calculation leaves out thermal and zero-point expansion."]}, "run_times": {"this_property": ["Our DFT code, r²SCAN+rVV10 single point with Bader charges (68 atoms, 40 k-points): 27 s on 16 vCPUs (AMD EPYC)."]}}